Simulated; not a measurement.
{"formula": "C8H7NO3S", "space_group": "P2_1/m", "property": "Bader charges", "method": {"name": "r²SCAN+rVV10, with Bader's analysis of the density", "program": "our DFT code", "known_error": "In our tests on over 100 crystals, our DFT code's and VASP's mean charges of an element differed by 0.01 e in the median, and by about 0.3 e at most, in perchlorates, where our DFT code's match a calculation with all the electrons."}, "notes": ["Sites are numbered by element in the order of the structure's list, and are given only where an element's atoms differ by 0.05 e or more.", "A Bader charge is not an oxidation state: in a salt it's usually smaller, and in an alloy it also counts how the atoms share the space.", "Our own script averages the atoms' charges, and gives any maximum of the density on a bond between two like atoms of a non-metal or metalloid to those atoms.", "The remaining notes are on the crystal's structure and ground state.", "In a crystal of molecules, the gap in r²SCAN+rVV10 was typically 35 to 45% narrower than by G₀W₀ in our tests."], "structure": {"cell": {"a": 7.299, "b": 6.563, "c": 8.666, "beta": 103.14}, "sites": [["C", "2e", 0.0682, 0.25, 0.0297], ["C", "2e", 0.0652, 0.25, 0.1891], ["C", "2e", 0.2392, 0.25, 0.984], ["C", "2e", 0.2369, 0.25, 0.2996], ["C", "2e", 0.4108, 0.25, 0.0912], ["C", "2e", 0.4061, 0.25, 0.2512], ["C", "2e", 0.8399, 0.25, 0.5989], ["C", "2e", 0.9028, 0.25, 0.8947], ["H", "2e", 0.2398, 0.25, 0.4253], ["H", "2e", 0.5425, 0.25, 0.0536], ["H", "2e", 0.538, 0.25, 0.3384], ["H", "2e", 0.6971, 0.25, 0.6176], ["H", "2e", 0.932, 0.25, 0.2244], ["H", "4f", 0.139, 0.614, 0.4673], ["O", "2e", 0.738, 0.25, 0.9001], ["O", "4f", 0.2549, 0.0632, 0.7135], ["N", "2e", 0.9644, 0.25, 0.755], ["S", "2e", 0.1985, 0.25, 0.7765]], "relaxed_in": "r²SCAN+rVV10", "starting_structure": "a measured one from the Crystallography Open Database"}, "values": {"mean_charges_e": {"C": 0.2, "H": 0.1, "O": -1.31, "N": -1.43, "S": 3.11}, "charges_of_unlike_sites_e": {"C1": -0.03, "C2": -0.01, "C3": -0.23, "C4": -0.02, "C5": 0.04, "C6": 0.01, "C7": 0.31, "C8": 1.51, "H1": 0.07, "H2": 0.16, "H3": 0.09, "H4": 0.1, "H5": 0.12, "H6": 0.07, "O1": -1.21, "O2": -1.36}, "mean_basin_volumes_Å3": {"C": 9.9, "H": 6.3, "O": 18.9, "N": 10.9, "S": 5.9}}, "ground_state": {"method": "r²SCAN+rVV10", "program": "our DFT code", "energy_above_hull_meV_per_atom": 262, "magnetic_order": "none"}, "notes_on_the_results": {"notes": ["The basins leave out 3% of the cell, where the density is under 0.001 electrons per bohr³.", "The remaining notes are on the crystal's structure and ground state.", "Its volume ends 6% smaller than in the measured structure from which it began. The calculation leaves out thermal and zero-point expansion."]}, "run_times": {"this_property": ["Our DFT code, r²SCAN+rVV10 single point with Bader charges (40 atoms, 96 k-points): 16 s on 16 vCPUs (AMD EPYC)."]}}